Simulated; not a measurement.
{"formula": "C24H24BN", "space_group": "I-42m", "property": "spin–orbit splittings at the band edges", "method": {"name": "r²SCAN with spin–orbit coupling", "program": "dft", "known_error": "In our tests on 11 semiconductors with no atom heavier than tellurium, r²SCAN's split-off energies were typically 5% under the measured ones (in Carrier and Wei, arXiv:cond-mat/0403409), while its gaps are usually too narrow, and its spin splittings have had only one test against measurement (Sakano et al., arXiv:1205.3005)."}, "notes": ["The bands, and so the gap, were made self-consistent with spin–orbit coupling, with no atom moved.", "Coordinates of k are in the reciprocal axes of the conventional cell.", "The remaining notes are on the crystal's structure and ground state.", "In a crystal of molecules, the gap in r²SCAN+rVV10 was typically 35 to 45% narrower than by G₀W₀ in our tests."], "values": {"r²SCAN_gap_without_the_coupling_eV": 4.08, "r²SCAN_gap_with_the_coupling_eV": 4.08, "valence_top_at": "zone-boundary point k = (0.5, 0, 0.5)", "conduction_bottom_at": "near k = (0, 0, 0.33)", "valence_spin_splitting_meV": 0, "valence_spin_splitting_coefficient_α_eV_Å": "under 0.05", "conduction_spin_splitting_meV": 0}, "structure": {"cell": {"a": 11.035, "c": 7.994}, "sites": [["C", "8i", 0.0824, 0.0824, 0.1265], ["C", "8i", 0.2104, 0.2104, 0.3808], ["C", "16j", 0.0398, 0.1925, 0.1925], ["C", "16j", 0.1021, 0.2557, 0.3166], ["H", "8i", 0.0533, 0.0533, 0.4255], ["H", "8i", 0.2422, 0.2422, 0.98], ["H", "16j", 0.0458, 0.2286, 0.8518], ["H", "16j", 0.065, 0.3397, 0.3654], ["B", "2a", 0, 0, 0], ["N", "2b", 0, 0, 0.5]], "relaxed_in": "r²SCAN+rVV10", "starting_structure": "a measured one from the Crystallography Open Database"}, "ground_state": {"method": "r²SCAN+rVV10", "program": "dft", "energy_above_hull_meV_per_atom": 188, "magnetic_order": "none"}, "notes_on_the_results": {"notes": ["Without the coupling, neither edge is a threefold level that lies clear of the other bands, so no split-off energy is given.", "Spins at the valence edge: the band's two branches lie within 1 meV of each other. Near the zone-boundary point k = (0.5, 0, 0.5) they have no splitting that is linear in k, or one with a coefficient under 0.05 eV Å.", "Spins at the conduction edge: the band's two branches lie within 1 meV of each other. The edge is a valley away from the k-points at which time reversal makes them meet, so it has no linear coefficient."]}, "run_times": {"this_property": ["r²SCAN single point (50 atoms, 3×3×3 k-mesh): 12 s on 4 vCPUs (AMD EPYC).", "r²SCAN single point (50 atoms, 96 k-points): 12 s on 16 vCPUs (AMD EPYC).", "r²SCAN single point with band energies, 2 runs (50 atoms, 3×3×3 k-mesh): 16 s (bands at 40 k-points) and 17 s (bands at 32 k-points) on 16 vCPUs (AMD EPYC).", "r²SCAN+SOC single point with band energies (50 atoms, 3×3×3 k-mesh, with a search for the band edges over many further k-points): 44 s on 16 vCPUs (AMD EPYC).", "Together these used 25 vCPU-minutes."]}}